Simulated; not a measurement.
{"material": "amorphous Hf₆₂Si₂₆Y₁₂ oxynitride with 40% N", "family": "amorphous high-κ oxides", "design": {"base": "Hf", "second": "Si", "second_percent": 26, "third": "Y", "third_percent": 12, "fourth": null, "fourth_percent": 0, "nitrogen": 40}, "nominal_atomic_percent": {"Hf": 23.69, "N": 24.71, "O": 37.07, "Si": 9.94, "Y": 4.59}, "method": "One cell of this glass, which learned potentials quenched from the melt and DFT then relaxed. One cell's values scatter about the glass's. Springs kept the hot anions from pairing. So fast a quench leaves more disorder than a real glass has, and the composition may really crystallise or unmix. VASP then calculated the cells in r²SCAN+rVV10 at one k-point, without spin. A cell counts as relaxed if no force is over 0.15 eV/Å. A learned potential proposes how the ions follow a strain or a field, and directions in which it slides are pinned. That can leave one cell's modulus a fifth too high. The moduli are Voigt's averages, an upper bound. Neighbours are counted within 1.32 times the cation's usual distance to its three nearest anions, and their means are over the cations. The mean bond length averages each kind of bond's median. The formation energy is from the elements' crystals and molecules, whose runs had their own cutoff and k-meshes, with no correction. The electrons' responses are plain r²SCAN's. The spectrum is of independent electrons on a finer mesh, with the empty bands raised by HSE06's shift. Tauc's line is fitted where α is 30,000 to 200,000 per cm, and no gap is given where it ends well below the cells' lowest transitions. The index is at 633 nm, from ε∞ in a finite field, with that spectrum's dispersion.", "check_against_measurements": {"summary": "Against measurements on dense films and bulk glasses of oxides and oxynitrides, this method's mean error, and its root-mean-square error in a change, were: density 1% low and 5% (45 cases); Young's modulus 18% low and 21% (29 cases); index 1% high and 3% (34 cases); dielectric constant κ 3% low and 37% (76 cases); Tauc gap 13% low and 23% (31 cases, and 1 with no value). Over amorphous materials of all sorts, they were 1% high and 2% for 50 bond lengths, and 1% high and 13% for 53 coordination numbers. No formation energy or thermal conductivity was compared.", "properties": {"density": {"bar": "met", "least_change_taken_as_resolved": "12%"}, "Young's modulus": {"bar": "missed, with an error in a change of 21% (23% among films), against a bar of 11% and 64% for predicting no change", "least_change_taken_as_resolved": "26%"}, "refractive index": {"bar": "missed, with an error in a change of 4.1% among films, against a bar of 3.5% and 19% for predicting no change", "least_change_taken_as_resolved": "7%"}, "dielectric constant κ": {"bar": "missed, with an error in a change of 37% (45% among films), against a bar of 15% and 90% for predicting no change", "least_change_taken_as_resolved": "57%"}, "Tauc gap": {"bar": "missed, with an error in a change of 23%, against a bar of 9% and 39% for predicting no change", "least_change_taken_as_resolved": "26%"}, "mean bond length": {"bar": "missed, with an error in a change of 2.7% among films, against a bar of 2% and 22% for predicting no change", "least_change_taken_as_resolved": "4%"}, "mean coordination number": {"bar": "missed, with an error in a change of 13% (15% among films), against a bar of 10% and 69% for predicting no change", "least_change_taken_as_resolved": "17%"}}}, "atoms_in_the_cell": {"Hf": 24, "N": 25, "O": 38, "Si": 10, "Y": 5}, "density_g_per_cm3": 7.633, "youngs_modulus_gpa": 155.505, "mean_coordination": 5.513, "mean_bond_length_angstrom": 2.087, "formation_energy_ev_per_atom": -2.727, "static_dielectric_constant": 16.585, "refractive_index": 2.209, "tauc_gap_ev": 3.787, "bulk_modulus_gpa": 138.933, "shear_modulus_gpa": 59.197, "electronic_dielectric_constant": 4.662, "hse06_gap_between_levels_at_gamma_ev": 3.702, "failures": [], "structure_from_the_learned_potential": {"cubic_cell_side_angstrom": 10.91, "positions_angstrom": {"Hf": [[3.36, 2.352, 1.189], [8.4, 7.906, 10.858], [3.879, 6.282, 0.083], [0.68, 9.03, 4.253], [5.757, 9.441, 0.932], [8.105, 2.592, 4.556], [5.776, 1.209, 2.959], [2.997, 1.516, 4.983], [8.676, 10.798, 1.74], [4.182, 8.318, 7.46], [8.746, 10.7, 5.374], [1.241, 10.522, 7.459], [9.19, 7.721, 2.827], [2.798, 10.283, 2.244], [8.454, 4.617, 10.722], [6.403, 1.201, 10.118], [9.223, 10.287, 8.607], [7.786, 2.862, 7.716], [0.331, 1.293, 3.19], [0.936, 6.668, 6.693], [4.535, 4.031, 3.747], [7.334, 5.246, 2.88], [7.625, 7.819, 6.029], [9.487, 5.381, 5.169]], "N": [[10.523, 4.456, 10.908], [9.332, 6.706, 6.771], [4.223, 4.386, 1.541], [1.813, 10.878, 4.074], [0.867, 2.985, 8.725], [3.848, 2.165, 3.141], [9.841, 9.806, 3.554], [7.411, 1.26, 6.165], [8.32, 6.275, 1.377], [6.245, 4.099, 7.239], [0.251, 5.95, 8.571], [8.936, 3.648, 6.152], [6.798, 0.516, 1.067], [2.188, 1.393, 6.977], [2.814, 9.604, 8.449], [1.396, 2.785, 4.261], [0.617, 5.002, 5.514], [1.877, 6.194, 0.413], [3.609, 3.605, 8.367], [6.371, 3.124, 3.595], [9.996, 1.38, 1.571], [8.058, 6.695, 4.267], [8.26, 6.243, 9.436], [8.515, 9.385, 6.921], [5.009, 0.431, 4.973]], "O": [[4.337, 0.373, 1.461], [0.695, 4.863, 2.597], [4.254, 8.559, 5.269], [9.352, 3.831, 8.8], [2.84, 5.276, 4.008], [5.5, 5.846, 3.576], [8.855, 10.019, 10.667], [10.275, 8.123, 1.078], [9.892, 1.512, 4.686], [0.826, 8.832, 6.287], [10.236, 0.421, 6.941], [4.913, 10.566, 10.038], [1.741, 3.384, 0.692], [4.874, 9.515, 3.053], [2.531, 9.714, 0.182], [7.209, 3.108, 9.79], [2.707, 1.214, 9.759], [5.027, 2.542, 10.896], [6.881, 9.334, 4.781], [10.732, 7.204, 4.109], [6.538, 8.407, 10.391], [7.931, 0.9, 8.821], [2.072, 8.481, 2.854], [8.941, 4.188, 3.525], [7.608, 8.874, 1.857], [5.518, 10.009, 7.135], [9.885, 8.195, 9.162], [5.998, 7.342, 7.011], [4.45, 7.746, 1.28], [0.274, 10.693, 9.248], [4.176, 3.16, 5.688], [7.711, 0.679, 3.56], [5.31, 1.65, 7.655], [7.06, 3.9, 1.234], [5.659, 5.255, 10.527], [2.822, 6.99, 6.795], [1.736, 0.968, 1.542], [4.238, 7.086, 9.168]], "Si": [[4.791, 3.258, 7.257], [5.566, 3.977, 0.592], [0.993, 4.848, 0.973], [1.385, 4.494, 4.055], [5.283, 9.671, 4.671], [5.87, 0.56, 6.532], [10.884, 4.343, 9.197], [3.276, 10.502, 9.801], [2.454, 2.429, 8.413], [9.567, 6.696, 8.432]], "Y": [[6.113, 5.859, 8.528], [3.843, 7.238, 3.451], [0.389, 1.666, 10.726], [0.917, 8.091, 10.543], [0.124, 2.673, 6.365]]}}, "structure_relaxed_by_dft": {"cubic_cell_side_angstrom": 10.909, "positions_angstrom": {"Hf": [[3.342, 2.351, 1.18], [8.392, 7.897, 10.849], [3.879, 6.289, 0.09], [0.7, 9.028, 4.262], [5.76, 9.433, 0.928], [8.114, 2.579, 4.515], [5.764, 1.188, 2.934], [2.999, 1.503, 4.992], [8.67, 10.807, 1.714], [4.19, 8.309, 7.457], [8.746, 10.699, 5.37], [1.236, 10.519, 7.451], [9.186, 7.746, 2.825], [2.807, 10.277, 2.239], [8.449, 4.614, 10.726], [6.383, 1.203, 10.091], [9.234, 10.286, 8.604], [7.784, 2.855, 7.7], [0.326, 1.274, 3.196], [0.935, 6.675, 6.685], [4.535, 4.015, 3.763], [7.323, 5.252, 2.882], [7.62, 7.816, 6.027], [9.486, 5.386, 5.16]], "N": [[10.523, 4.491, 10.907], [9.32, 6.713, 6.762], [4.21, 4.389, 1.541], [1.821, 10.869, 4.097], [0.875, 2.995, 8.737], [3.843, 2.152, 3.138], [9.866, 9.827, 3.529], [7.42, 1.258, 6.165], [8.308, 6.275, 1.367], [6.25, 4.104, 7.205], [0.249, 5.965, 8.57], [8.947, 3.638, 6.139], [6.786, 0.499, 1.041], [2.192, 1.397, 6.991], [2.809, 9.601, 8.437], [1.392, 2.777, 4.269], [0.615, 4.998, 5.522], [1.887, 6.194, 0.432], [3.629, 3.596, 8.385], [6.37, 3.114, 3.567], [9.973, 1.421, 1.585], [8.059, 6.703, 4.248], [8.256, 6.235, 9.434], [8.54, 9.379, 6.911], [5.013, 0.438, 4.988]], "O": [[4.323, 0.378, 1.435], [0.678, 4.875, 2.614], [4.275, 8.551, 5.261], [9.354, 3.83, 8.806], [2.84, 5.27, 4.011], [5.496, 5.839, 3.588], [8.868, 10.024, 10.674], [10.27, 8.105, 1.065], [9.901, 1.499, 4.701], [0.829, 8.828, 6.295], [10.238, 0.419, 6.951], [4.904, 10.564, 10.027], [1.708, 3.375, 0.724], [4.9, 9.568, 3.052], [2.536, 9.698, 0.18], [7.195, 3.123, 9.771], [2.705, 1.216, 9.778], [5.041, 2.53, 0.015], [6.901, 9.347, 4.791], [10.729, 7.206, 4.139], [6.536, 8.412, 10.371], [7.939, 0.904, 8.825], [2.081, 8.475, 2.863], [8.928, 4.193, 3.53], [7.612, 8.879, 1.852], [5.513, 10.011, 7.147], [9.862, 8.197, 9.15], [6.008, 7.348, 7.039], [4.457, 7.752, 1.296], [0.289, 10.675, 9.252], [4.166, 3.152, 5.694], [7.702, 0.683, 3.544], [5.342, 1.657, 7.679], [7.057, 3.912, 1.228], [5.644, 5.264, 10.531], [2.827, 6.983, 6.756], [1.715, 0.945, 1.555], [4.223, 7.087, 9.164]], "Si": [[4.799, 3.26, 7.257], [5.558, 3.981, 0.596], [0.984, 4.856, 0.988], [1.383, 4.492, 4.063], [5.296, 9.681, 4.675], [5.883, 0.563, 6.54], [10.887, 4.353, 9.204], [3.268, 10.493, 9.797], [2.459, 2.429, 8.428], [9.553, 6.692, 8.423]], "Y": [[6.105, 5.84, 8.529], [3.838, 7.218, 3.453], [0.372, 1.657, 10.733], [0.911, 8.081, 10.52], [0.123, 2.681, 6.362]]}}, "run_times": ["melt and quench on the learned potential PET-MAD-S 1.6 (with VASP's single points, to correct its pressure), 6 runs (97 to 102 atoms): 3,270 to 5,503 s each on 4 vCPUs (AMD EPYC, Intel Xeon).", "r²SCAN+rVV10 relaxation in VASP, 6 runs (97 to 102 atoms): 254 to 967 s each on 16 vCPUs (AMD EPYC, Intel Xeon).", "r²SCAN response to a field in VASP, 4 runs (97 to 102 atoms): 929 to 1,599 s each on 16 vCPUs (AMD EPYC, Intel Xeon).", "r²SCAN+rVV10 force constants in VASP, 4 runs (97 to 102 atoms): 465 to 787 s each on 16 vCPUs (AMD EPYC, Intel Xeon).", "r²SCAN+rVV10 elastic constants in VASP, 6 runs (97 to 102 atoms): 1,054 to 1,456 s each on 16 vCPUs (AMD EPYC, Intel Xeon).", "HSE06 levels in VASP, 4 runs (97 to 102 atoms): 215 to 298 s each on 16 vCPUs (AMD EPYC, Intel Xeon).", "r²SCAN optical spectrum in VASP, 4 runs (97 to 102 atoms): 656 to 889 s each on 16 vCPUs (Intel Xeon)."]}